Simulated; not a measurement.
{"material": "amorphous SiO₂/largely crystalline HfO₂ with an oxide layer of 75% Ba and 25% Ti", "family": "dipole layers between amorphous silica and largely crystalline hafnia", "design": {"dopant": "Ba", "codopant": "Ti", "share": 25}, "added_cations_1e14_per_cm2": {"Ba": 5.44, "Ti": 1.81}, "method": "Learned potentials made this structure. NEP89 quenched the two films, and PET-MAD relaxed them, and then, with every mass set to 25 u, melted the middle of the stack at 5000 K, held it at 3200 K for 4.5 ps, cooled it to 1400 K in 9 ps and then to 100 K, and relaxed it. r²SCAN at 500 eV (PAW, Γ point, dipole correction) then relaxed it for up to 12 steps, towards 0.12 eV/Å. Atoms tagged 0 stayed where the potentials put them, and those tagged 2 moved as one body. The undoped stacks' and crystalline oxides' values were calculated beforehand in the DFT code, with the same PAW files. A threshold shift is the vacuum step of a blank, which is the same stack with a layer of HfO₂, less this stack's.", "check_against_measurements": "This method missed its check: for six elements, differences between mean shifts were 0.32 V off, where 0.25 was allowed and predicting no change gives 0.44. That supports a large change's direction, and not its size. The other quantities are unchecked. No measured shift was compared for Ba. Measured with Ti alone, in other stacks: about +0.25 V for 1 nm of its oxide (Maeng et al., Applied Physics Letters 96, 082905, 2010).", "limits": "There is no silicon channel, gate metal or fixed charge, and the layer was put at the interface by hand. The potentials have no explicit long-range electrostatics. PET-MAD's energies favour large dipoles more than r²SCAN's do, so it probably exaggerates differences between layers. The slab's free faces can set its gap. The melt's height is fixed by an assumed volume for each oxide, which the added thickness mostly repeats.", "note": "This is one small glass. Its step scatters from glass to glass by 0.6 to 1.2 V, depending on the layer, so only the mean of many is a prediction. A state's shares are as the DFT code divides it among the atoms, and another division would give other shares.", "zero_of_the_shifts": "The blank only adds HfO₂ to HfO₂, which should shift nothing, yet its vacuum step lies 0.26 ± 0.05 V from that of the stack with no layer, for an unknown cause. So the zero of these shifts is unsure by about that much, and those from the blank were mostly more negative than the measured ones.", "threshold_shift_of_all_cells_V": {"mean": -1.033, "standard_error": 0.081, "cells": 127, "mean_from_the_stack_with_no_layer": -0.768}, "r2SCAN": {"vacuum_step_hafnia_less_silica_eV": 0.586, "slab_gap_eV": 2.617, "highest_filled_state_shares": {"Si": 0.0, "O": 0.93, "Hf": 0.04, "Ba": 0.02, "Ti": 0.0}, "lowest_empty_state_shares": {"Si": 0.02, "O": 0.24, "Hf": 0.0, "Ba": 0.0, "Ti": 0.74}, "threshold_shift_V": -1.827, "largest_force_left_eV_per_angstrom": 0.11, "dopants": {"Ba": {"effective_coordination_number": 4.95, "oxygen_bond_angstrom": 2.662, "share_of_its_oxygens_on_Si": 0.52, "share_of_its_oxygens_on_Hf": 0.52}, "Ti": {"effective_coordination_number": 3.96, "oxygen_bond_angstrom": 1.827, "share_of_its_oxygens_on_Si": 0.62, "share_of_its_oxygens_on_Hf": 0.38}}, "Si_O_Si_bridges": 42, "oxygens_on_one_Si": 12, "O_O_bonds": 0}, "structure_from_the_learned_potentials": {"cell_angstrom": [10.5, 10.5, 30.0], "elements": "Si Si O O O O Si Si O Si Si Si O O Si O O O O O Si Si Si O Si Si O O Si Si O Si O O O O O Si Si O O O O O O O O O O O Si O Si O O O Si O O O Si O O O O O O O O Si Si O O O O O Hf Hf Hf O O O Hf O O O O O Hf O Hf O Hf O O O O Hf O O Hf O Hf Hf Hf O O Hf Hf O Hf O O O O O Hf O O O O O Hf Hf Hf O Hf O Hf O O O O O O Hf O O O O O Hf O Hf O Ba O Ba Ba Ba O O O O O Ba O Ti O O Ti Ba", "tags": "111011101000100000101010100111110001000011100110010010100101111001100101112111111212122221212121122212221112112222121112212121122211112222221121111111111111111111", "positions_angstrom": [[1.111, 0.352, 12.179], [8.14, 1.0, 9.436], [2.185, 5.86, 9.897], [2.651, 1.291, 7.472], [4.631, 9.264, 13.815], [6.251, 3.408, 12.18], [3.278, 8.921, 13.04], [8.625, 1.405, 6.362], [10.196, 10.143, 12.693], [2.862, 2.906, 7.402], [1.826, 6.92, 8.755], [10.411, 3.842, 6.313], [2.583, 7.618, 13.587], [6.499, 3.457, 7.636], [7.624, 4.631, 7.68], [4.256, 3.054, 6.481], [7.015, 5.874, 6.856], [8.949, 10.359, 5.94], [7.47, 10.038, 12.685], [7.37, 8.236, 5.814], [7.692, 2.894, 11.683], [3.783, 0.12, 7.509], [3.062, 4.528, 10.161], [3.461, 9.398, 6.478], [8.751, 0.267, 12.165], [7.291, 8.768, 9.02], [8.755, 1.414, 8.006], [4.488, 4.916, 13.34], [0.704, 4.198, 14.94], [9.075, 5.007, 10.294], [0.435, 4.529, 13.299], [5.422, 4.838, 12.025], [2.096, 7.242, 5.609], [6.136, 8.044, 8.13], [7.091, 1.838, 5.876], [2.396, 4.11, 14.934], [9.135, 4.276, 7.225], [0.604, 6.722, 6.096], [6.324, 7.329, 6.667], [3.176, 3.6, 8.861], [2.205, 10.228, 13.198], [4.127, 3.582, 18.577], [7.401, 2.237, 10.213], [7.843, 4.937, 9.243], [9.776, 2.42, 5.73], [7.27, 8.145, 10.491], [1.614, 8.35, 9.501], [1.421, 3.504, 6.896], [3.222, 7.095, 7.932], [10.499, 4.309, 10.044], [3.409, 7.758, 6.454], [8.639, 8.682, 8.061], [7.698, 7.086, 11.649], [4.869, 7.239, 5.945], [3.544, 8.946, 11.371], [10.0, 7.893, 5.831], [8.78, 8.806, 6.413], [1.693, 0.115, 10.672], [7.026, 10.352, 9.268], [8.716, 4.118, 11.642], [3.881, 3.654, 14.255], [9.097, 6.492, 10.92], [2.322, 3.751, 11.358], [5.224, 0.85, 7.285], [3.758, 9.966, 8.97], [0.714, 1.898, 12.297], [4.558, 4.829, 10.66], [0.204, 5.249, 5.476], [0.657, 6.54, 7.714], [2.665, 9.442, 10.087], [5.748, 2.313, 6.764], [9.155, 0.41, 10.554], [8.422, 1.831, 12.636], [8.288, 10.334, 17.197], [7.997, 2.534, 24.519], [8.918, 9.812, 20.32], [9.861, 6.857, 16.979], [5.197, 0.947, 20.405], [5.116, 7.637, 20.386], [6.319, 7.838, 18.753], [2.325, 9.457, 16.957], [2.748, 6.039, 24.512], [10.152, 7.8, 20.374], [10.439, 2.537, 24.462], [9.216, 2.572, 19.876], [7.999, 6.033, 24.514], [2.741, 9.538, 24.516], [10.393, 7.79, 22.505], [9.144, 7.786, 24.092], [1.469, 4.249, 19.2], [6.557, 9.534, 22.991], [1.091, 2.417, 20.901], [9.145, 0.783, 24.094], [1.033, 6.183, 20.849], [7.67, 4.281, 22.702], [2.314, 2.474, 17.215], [6.378, 6.07, 20.82], [3.891, 0.785, 24.092], [5.143, 0.784, 22.507], [7.672, 0.782, 22.706], [2.444, 2.347, 19.299], [5.144, 7.783, 22.505], [3.891, 7.787, 24.089], [3.894, 4.286, 24.093], [10.18, 0.909, 20.413], [6.0, 9.504, 20.83], [0.874, 0.757, 18.8], [1.308, 6.039, 22.986], [7.677, 6.108, 18.937], [9.438, 5.031, 18.41], [6.557, 6.033, 22.99], [7.671, 7.786, 22.704], [5.143, 4.285, 22.509], [10.395, 0.785, 22.506], [1.022, 9.44, 20.778], [10.44, 6.038, 24.459], [2.346, 6.11, 19.22], [2.93, 5.669, 17.329], [3.932, 5.81, 20.376], [2.421, 7.79, 22.697], [2.422, 0.789, 22.7], [3.454, 8.033, 19.308], [6.556, 2.531, 22.992], [5.227, 4.162, 20.299], [1.305, 9.539, 22.986], [6.399, 2.55, 20.908], [2.135, 9.52, 18.866], [10.435, 9.539, 24.461], [1.308, 2.538, 22.988], [2.746, 2.538, 24.517], [7.934, 6.499, 16.836], [8.941, 7.872, 18.725], [9.001, 6.07, 20.613], [3.468, 0.438, 19.408], [5.182, 9.534, 24.459], [9.144, 4.283, 24.089], [5.188, 2.534, 24.465], [5.19, 6.038, 24.465], [7.993, 9.535, 24.524], [2.422, 4.288, 22.702], [3.878, 2.571, 20.731], [10.191, 4.356, 20.218], [10.394, 4.284, 22.503], [7.553, 9.587, 18.829], [6.576, 4.462, 18.792], [0.568, 0.517, 15.98], [0.914, 7.576, 18.647], [7.876, 2.668, 17.548], [5.196, 0.725, 12.171], [7.431, 8.792, 15.11], [4.72, 3.701, 15.673], [8.127, 7.5, 13.094], [0.326, 5.613, 15.65], [6.492, 6.003, 11.797], [6.386, 0.743, 18.837], [0.126, 7.214, 13.408], [3.88, 2.286, 13.5], [3.385, 3.885, 16.946], [9.931, 8.289, 15.673], [10.415, 2.933, 15.447], [0.592, 3.604, 11.762], [3.679, 7.649, 15.941]]}, "structure_after_r2SCAN": {"cell_angstrom": [10.5, 10.5, 30.0], "elements": "Si Si O O O O Si Si O Si Si Si O O Si O O O O O Si Si Si O Si Si O O Si Si O Si O O O O O Si Si O O O O O O O O O O O Si O Si O O O Si O O O Si O O O O O O O O Si Si O O O O O Hf Hf Hf O O O Hf O O O O O Hf O Hf O Hf O O O O Hf O O Hf O Hf Hf Hf O O Hf Hf O Hf O O O O O Hf O O O O O Hf Hf Hf O Hf O Hf O O O O O O Hf O O O O O Hf O Hf O Ba O Ba Ba Ba O O O O O Ba O Ti O O Ti Ba", "tags": "111011101000100000101010100111110001000011100110010010100101111001100101112111111212122221212121122212221112112222121112212121122211112222221121111111111111111111", "positions_angstrom": [[1.169, 0.358, 12.189], [8.153, 0.992, 9.439], [2.199, 5.865, 9.89], [2.651, 1.291, 7.472], [4.731, 9.348, 13.748], [6.291, 3.436, 12.141], [3.366, 8.919, 13.052], [8.625, 1.405, 6.362], [10.24, 10.16, 12.665], [2.862, 2.906, 7.402], [1.826, 6.92, 8.755], [10.411, 3.842, 6.313], [2.753, 7.61, 13.669], [6.499, 3.457, 7.636], [7.624, 4.631, 7.68], [4.256, 3.054, 6.481], [7.015, 5.874, 6.856], [8.949, 10.359, 5.94], [7.51, 10.027, 12.602], [7.37, 8.236, 5.814], [7.728, 2.902, 11.674], [3.783, 0.12, 7.509], [3.102, 4.547, 10.158], [3.461, 9.398, 6.478], [8.798, 0.268, 12.133], [7.291, 8.768, 9.02], [8.755, 1.414, 8.006], [4.495, 4.954, 13.236], [0.75, 4.222, 14.873], [9.11, 4.994, 10.263], [0.432, 4.544, 13.228], [5.472, 4.867, 11.966], [2.096, 7.242, 5.609], [6.136, 8.044, 8.13], [7.091, 1.838, 5.876], [2.423, 4.107, 14.8], [9.135, 4.276, 7.225], [0.604, 6.722, 6.096], [6.324, 7.329, 6.667], [3.176, 3.6, 8.861], [2.243, 10.189, 13.191], [4.258, 3.718, 18.444], [7.433, 2.237, 10.203], [7.843, 4.937, 9.243], [9.776, 2.42, 5.73], [7.322, 8.131, 10.472], [1.616, 8.356, 9.487], [1.421, 3.504, 6.896], [3.222, 7.095, 7.932], [10.519, 4.277, 9.986], [3.409, 7.758, 6.454], [8.639, 8.682, 8.061], [7.786, 7.085, 11.63], [4.869, 7.239, 5.945], [3.554, 8.902, 11.361], [10.0, 7.893, 5.831], [8.78, 8.806, 6.413], [1.728, 0.118, 10.673], [7.026, 10.352, 9.268], [8.76, 4.116, 11.614], [3.903, 3.673, 14.134], [9.164, 6.484, 10.863], [2.367, 3.792, 11.361], [5.224, 0.85, 7.285], [3.758, 9.966, 8.97], [0.791, 1.906, 12.309], [4.62, 4.861, 10.582], [0.204, 5.249, 5.476], [0.657, 6.54, 7.714], [2.68, 9.431, 10.096], [5.748, 2.313, 6.764], [9.203, 0.412, 10.518], [8.465, 1.832, 12.612], [8.47, 10.399, 17.103], [8.162, 2.638, 24.395], [9.082, 9.924, 20.204], [10.029, 6.923, 16.917], [5.364, 1.049, 20.28], [5.272, 7.738, 20.262], [6.458, 7.938, 18.611], [2.452, 9.552, 16.866], [2.912, 6.143, 24.389], [10.311, 7.891, 20.27], [10.603, 2.641, 24.338], [9.382, 2.674, 19.763], [8.164, 6.137, 24.39], [2.905, 9.642, 24.393], [10.557, 7.894, 22.382], [9.308, 7.89, 23.968], [1.624, 4.354, 19.083], [6.721, 9.638, 22.868], [1.255, 2.521, 20.775], [9.309, 0.887, 23.97], [1.204, 6.285, 20.725], [7.834, 4.385, 22.579], [2.417, 2.58, 17.104], [6.544, 6.184, 20.682], [4.055, 0.889, 23.968], [5.307, 0.888, 22.384], [7.836, 0.886, 22.582], [2.596, 2.444, 19.18], [5.308, 7.887, 22.381], [4.055, 7.891, 23.965], [4.058, 4.39, 23.97], [10.339, 1.015, 20.307], [6.18, 9.601, 20.689], [1.032, 0.856, 18.689], [1.472, 6.143, 22.862], [7.824, 6.2, 18.843], [9.59, 5.128, 18.308], [6.722, 6.137, 22.867], [7.835, 7.889, 22.58], [5.307, 4.388, 22.385], [10.559, 0.889, 22.382], [1.186, 9.536, 20.655], [10.604, 6.142, 24.335], [2.503, 6.207, 19.101], [3.033, 5.792, 17.172], [4.101, 5.918, 20.236], [2.585, 7.893, 22.574], [2.587, 0.892, 22.577], [3.62, 8.129, 19.158], [6.721, 2.635, 22.868], [5.389, 4.261, 20.172], [1.469, 9.642, 22.863], [6.558, 2.655, 20.776], [2.293, 9.63, 18.777], [10.599, 9.642, 24.338], [1.472, 2.641, 22.865], [2.91, 2.642, 24.394], [8.1, 6.608, 16.723], [9.082, 7.964, 18.634], [9.162, 6.16, 20.511], [3.637, 0.54, 19.275], [5.346, 9.638, 24.336], [9.309, 4.386, 23.966], [5.352, 2.638, 24.342], [5.354, 6.142, 24.341], [8.157, 9.638, 24.401], [2.586, 4.391, 22.579], [4.043, 2.678, 20.588], [10.362, 4.454, 20.119], [10.558, 4.387, 22.38], [7.705, 9.681, 18.74], [6.731, 4.56, 18.656], [0.608, 0.542, 15.964], [1.057, 7.66, 18.528], [8.088, 2.774, 17.431], [5.244, 0.728, 12.095], [7.588, 8.79, 15.098], [4.776, 3.727, 15.523], [8.264, 7.505, 13.054], [0.421, 5.648, 15.566], [6.564, 6.019, 11.777], [6.556, 0.848, 18.712], [0.285, 7.252, 13.38], [3.904, 2.319, 13.348], [3.486, 3.989, 16.833], [10.095, 8.344, 15.586], [10.423, 2.986, 15.394], [0.625, 3.6, 11.727], [3.966, 7.831, 16.016]]}, "run_times": ["melt and quench of 2 cells with the learned potential PET-MAD, 64 runs (162 atoms): 2,388 to 5,431 s each on 4 vCPUs (AMD EPYC, Intel Xeon).", "r²SCAN relaxation, 127 runs (162 atoms): 102 to 823 s each on 16 vCPUs (AMD EPYC, Intel Xeon).", "HSE06 single point, 4 runs (162 atoms): 502 to 1,070 s each on 16 vCPUs (AMD EPYC, Intel Xeon)."]}